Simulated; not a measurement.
{"formula": "Zr2WIn", "space_group": "P4/mmm", "property": "relaxed structure and formation energy", "method": {"name": "r²SCAN", "program": "dft", "known_error": "On alloys and other crystals with few anions or none in our tests, it missed measured formation enthalpies by 0.05 eV per atom and volumes by 1.5% on average. Its competing phases and elements may have used any of our builds. Put on one zero, their energies agreed within 0.13 meV per atom in nine of ten, but about one magnetic run in fifty ended in another state."}, "notes": ["A learned potential took the relaxation's first steps, and DFT finished it. No distortion of lower symmetry was looked for, except any that an order of spins or orbitals brings, so the crystal may be unstable against one.", "The values with spin–orbit coupling rest on a further run, with no atom moved. All the others leave it out.", "The hull is built from a list of measured and predicted phases of these elements, in the same method. Most of those were relaxed by a learned potential and then loosely by DFT, which in a few left the potential's cell as it was.", "In our tests the cohesive energies of 22 transition metals missed by 0.4 eV per atom on average, and a compound carries its elements' errors in proportion.", "The states at the Fermi level are averaged over about 0.1 eV.", "The formation energy is relative to ω-Zr (lower in r²SCAN than its usual form), bcc W and tetragonal In.", "Our list of phases has no other structure of this formula, so none was compared."], "structure": {"cell": {"a": 3.479, "c": 6.777}, "sites": [["Zr", "2g", 0, 0, 0.2268], ["W", "1c", 0.5, 0.5, 0], ["In", "1d", 0.5, 0.5, 0.5]], "relaxed_in": "r²SCAN", "before_relaxation": {"source": "a calculated one from the Alexandria database", "space_group": "P4/mmm", "cell": {"a": 3.48, "c": 6.837}, "sites": [["Zr", "2g", 0, 0, 0.2268], ["W", "1c", 0.5, 0.5, 0], ["In", "1d", 0.5, 0.5, 0.5]]}}, "values": {"formation_energy_eV_per_atom": -0.18, "energy_above_hull_meV_per_atom": 112, "cohesive_energy_eV_per_atom": 5.62, "band_gap_eV": 0.0, "states_at_fermi_level_per_eV_per_atom": 0.53, "unenhanced_sommerfeld_coefficient_mJ_per_K2_per_mol_of_atoms": 1.24, "density_g_per_cm3": 9.74, "volume_Å3_per_atom": 20.5, "magnetic_order": "none", "formation_energy_with_spin_orbit_eV_per_atom": -0.171, "band_gap_with_spin_orbit_eV": 0.0, "states_at_fermi_level_with_spin_orbit_per_eV_per_atom": 0.55, "dimensions_of_bonding": 3, "is_polar": false, "nearest_neighbours_Å": {"Zr–W": 2.9, "Zr–In": 3.08}, "neighbours": {"Zr": "4 W at 2.90 Å, 6 Zr (1 at 3.07, 4 at 3.48 and 1 at 3.70 Å) and 4 In at 3.08 Å", "W": "8 Zr at 2.90 Å, 2 In at 3.39 Å and 4 W at 3.48 Å", "In": "8 Zr at 3.08 Å, 2 W at 3.39 Å and 4 In at 3.48 Å"}, "lowest_mixture_of_other_formulas": [{"formula": "Zr5In3", "space_group": "I4/mcm", "share_of_atoms": 0.5, "formation_energy_eV_per_atom": -0.375, "structure_is_by_analogy": true}, {"formula": "ZrW2", "space_group": "Fd-3m", "share_of_atoms": 0.375, "formation_energy_eV_per_atom": -0.135, "structure_is_from": "the Materials Project"}, {"formula": "ZrIn", "space_group": "P4/mmm", "share_of_atoms": 0.125, "formation_energy_eV_per_atom": -0.434, "structure_is_from": "the Materials Project"}], "energy_above_that_mixture_meV_per_atom": 112}, "notes_on_the_results": {"notes": ["No lower state came from starting with parallel or opposed spins."]}, "run_times": {"relaxation_and_ground_state": ["The learned potential PET-MAD, first guess at the structure, which DFT may not use (4 atoms): 11 s on 4 vCPUs (Intel Xeon).", "r²SCAN single point, 12 runs: from 4 s (4 atoms, 500 k-points, light settings) to 22 s (8 atoms, 196 k-points, spin-polarised, light settings) on 4 vCPUs, summing to 2.1 min.", "r²SCAN relaxation (4 atoms, 486 k-points, 4 steps): 9 s on 4 vCPUs (AMD EPYC).", "r²SCAN relaxation (4 atoms, 2,560 k-points, 5 steps): 12 s on 16 vCPUs (AMD EPYC).", "r²SCAN single point with band energies (4 atoms, 512 k-points, bands at 256 k-points): 11 s on 4 vCPUs (AMD EPYC).", "r²SCAN single point with density of states (4 atoms, 1,728 k-points): 26 s on 4 vCPUs (Intel Xeon).", "r²SCAN+SOC single point with density of states (4 atoms, 1,728 k-points): 18 s on 16 vCPUs (AMD EPYC).", "Together these used 20 vCPU-minutes."]}}